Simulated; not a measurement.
{"formula": "Ba3YIn2O6", "space_group": "P-3m1", "property": "electric field gradients and quadrupole couplings", "method": {"name": "r²SCAN", "program": "dft", "known_error": "In our tests on 74 crystals, 83 quadrupole couplings of various elements lay typically 10% from the measured ones, and within 25% four times in five, though small ones can be far off."}, "notes": ["The gradients are for atoms at rest. Vzz is the tensor's principal value of largest size. A coupling is the size of eQVzz/h, for the isotope's tabulated quadrupole moment Q (Stone, IAEA, INDC(NDS)-0833, 2021). A site's number counts its element's sites in the structure's order.", "Spin–orbit coupling is left out, which can move the gradients at and beside In. In our tests it moved some heavy elements' by next to nothing, and Bi's in Bi₂Se₃ by over half."], "caution": "Some of these results are doubtful; see the notes after them.", "structure": {"cell": {"a": 6.134, "c": 7.119}, "sites": [["Ba", "1a", 0, 0, 0], ["Ba", "2d", "1/3", "2/3", 0.3765], ["Y", "1b", 0, 0, 0.5], ["In", "2d", "1/3", "2/3", 0.8499], ["O", "6i", 0.1683, 0.8317, 0.6873]], "relaxed_in": "r²SCAN", "starting_structure": "a calculated one from the Alexandria database"}, "values": {"sites": {"Ba1": {"Vzz_1e21_V_per_m2": -20.4, "asymmetry": 0.0, "isotope": "137Ba", "quadrupole_coupling_size_MHz": 116, "highest_NQR_line_MHz": 58.2}, "Ba2": {"Vzz_1e21_V_per_m2": -0.78, "asymmetry": 0.0, "isotope": "137Ba", "quadrupole_coupling_size_MHz": 4.43, "highest_NQR_line_MHz": 2.21}, "Y": {"Vzz_1e21_V_per_m2": -3.15, "asymmetry": 0.0}, "In": {"Vzz_1e21_V_per_m2": -9.33, "asymmetry": 0.0, "Vzz_axis": "along c", "isotope": "115In", "quadrupole_coupling_size_MHz": 174, "highest_NQR_line_MHz": 29.0}, "O": {"Vzz_1e21_V_per_m2": 3.46, "asymmetry": 0.5, "isotope": "17O", "quadrupole_coupling_size_MHz": 2.14, "highest_NQR_line_MHz": 0.614}}}, "ground_state": {"method": "r²SCAN", "program": "dft", "energy_above_hull_meV_per_atom": 57, "magnetic_order": "none"}, "notes_on_the_results": {"notes": ["By Löwdin's projections, In's p orbital along the axis of Vzz holds 0.63 electrons, and the two across it 0.41 each on average. These counts move charge from anions to cations, so they compare only between sites with like neighbours, and to about 0.03 electron. In our tests such counts followed large changes of a gradient, but not always those of about 10%.", "At Ba1, Ba2, Y and O, a coarser mesh of k-points may change the gradient by up to a quarter, or by 0.04 × 10²¹ V/m² where it is small.", "The remaining notes are on the crystal's structure and ground state.", "The ground state's Fermi level lies about 1.0 eV below a gap of about 1.2 eV, with 1 hole between them for every 12 atoms."]}, "run_times": {"this_property": ["r²SCAN single point with electric field gradients (12 atoms, 972 k-points): 9 s on 16 vCPUs (AMD EPYC).", "r²SCAN single point with electric field gradients (12 atoms, 448 k-points): 22 s on 4 vCPUs (AMD EPYC).", "r²SCAN single point (12 atoms, 448 k-points): 28 s on 4 vCPUs (AMD EPYC).", "Together these used 5.7 vCPU-minutes."]}}